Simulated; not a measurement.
{"series": "A molecule breaks one of a surface atom's bonds (the etchant: HF; the proton's relay: NH₃; the surface: Si(100)-(2×1), with one H on each dimer atom; the site: 1; the atom's end groups: F; the atom's bonds to the solid: 3; the kind of bond: one to the solid)", "what_changes": "the bond", "about": "These values are gathered from the members' own records, and the series may have further members that aren't given here. A pair of members is compared in the methods that have both. The methods disagree on it if two put it in opposite orders, each by more than any stated margin, and it's otherwise too close to tell if one is within that margin. Signs are counted likewise. A percentage is null where the mean size is within the margin. Agreement between methods doesn't show that they're right.", "quantities": [{"quantity": "the adsorption energy, in eV", "methods_and_checks": ["Plane-wave PAW DFT on slabs in the DFT code, with no zero-point terms. A learned potential proposed the structures, r²SCAN+rVV10 converged them, and any other method is a single point on those. Where 17 saddles from the same search were set against experiments, mostly for small molecules on silicon and metals, r²SCAN+rVV10's energy from the gas was off by 0.38 eV on average (70% of their mean size), and too low in 16. Against seven measured activation energies of eliminations from silanes, halodisilanes and germanes in the gas, r²SCAN+rVV10 with zero-point terms was off by 0.18 eV on average (8%), and missed our mark on the changes between like reactions (0.28 eV off, or about 100% of their mean size). On those molecules ωB97M-V (7%) and CCSD(T) (5%) met our marks. The highest step of one atom's removal didn't predict the measured activation energies of eight whole etches of Si and SiO₂, and missed our mark. Three of those, all by halogens or their atoms, had a stage for which no path to a stable product was found, and the other five were off by 0.8 eV on average (about 80%). RPBE has no dispersion term, so can put a state that dispersion binds, as it does a large adsorbed molecule, far too high. The methods' agreement is therefore also counted without it. A value “on a cluster” is a hybrid's on the slab, corrected to the named method on a cluster that is cut from it, and so isn't independent of that hybrid's."], "members": [{"member": "to *Si (a back bond)", "note": "Its own record lists a doubt.", "r²SCAN+rVV10": -1.08, "CCSD(T) on a cluster": -0.88, "HSE06-D3(BJ)": -0.93, "rev-vdW-DF2": -0.97, "RPBE": -0.14, "ωB97M-V": -0.99}, {"member": "to *SiH (a dimer bond)", "note": "Its own record lists a doubt. Its path starts with one bond already parted, for which no saddle was located.", "r²SCAN+rVV10": -1.08, "CCSD(T) on a cluster": -0.89, "HSE06-D3(BJ)": -0.93, "rev-vdW-DF2": -0.97, "RPBE": -0.15, "ωB97M-V": -0.99}], "agreement": {"margin": 0.03, "all methods but CCSD(T) on a cluster and RPBE": {"on_each_member's_sign": {"agree": 2, "disagree": 0}, "on_each_pair's_order": {"agree": 0, "disagree": 0, "too_close_to_tell": 1}}, "all methods": {"on_each_member's_sign": {"agree": 2, "disagree": 0}, "on_each_pair's_order": {"agree": 0, "disagree": 0, "too_close_to_tell": 1}}, "HSE06-D3(BJ) against r²SCAN+rVV10": {"on_each_member's_sign": {"agree": 2, "disagree": 0}, "on_each_pair's_order": {"agree": 0, "disagree": 0, "too_close_to_tell": 1}, "mean_difference": 0.15, "mean_absolute_difference_as_percent_of_the_mean_size": 13.9, "mean_absolute_difference_in_changes_between_members_as_percent_of_their_mean_size": null}, "rev-vdW-DF2 against r²SCAN+rVV10": {"on_each_member's_sign": {"agree": 2, "disagree": 0}, "on_each_pair's_order": {"agree": 0, "disagree": 0, "too_close_to_tell": 1}, "mean_difference": 0.11, "mean_absolute_difference_as_percent_of_the_mean_size": 10.2, "mean_absolute_difference_in_changes_between_members_as_percent_of_their_mean_size": null}, "ωB97M-V against r²SCAN+rVV10": {"on_each_member's_sign": {"agree": 2, "disagree": 0}, "on_each_pair's_order": {"agree": 0, "disagree": 0, "too_close_to_tell": 1}, "mean_difference": 0.09, "mean_absolute_difference_as_percent_of_the_mean_size": 8.3, "mean_absolute_difference_in_changes_between_members_as_percent_of_their_mean_size": null}, "CCSD(T) on a cluster against r²SCAN+rVV10": {"on_each_member's_sign": {"agree": 2, "disagree": 0}, "on_each_pair's_order": {"agree": 0, "disagree": 0, "too_close_to_tell": 1}, "mean_difference": 0.195, "mean_absolute_difference_as_percent_of_the_mean_size": 18.1, "mean_absolute_difference_in_changes_between_members_as_percent_of_their_mean_size": null}, "RPBE against r²SCAN+rVV10": {"on_each_member's_sign": {"agree": 2, "disagree": 0}, "on_each_pair's_order": {"agree": 0, "disagree": 0, "too_close_to_tell": 1}, "mean_difference": 0.935, "mean_absolute_difference_as_percent_of_the_mean_size": 86.6, "mean_absolute_difference_in_changes_between_members_as_percent_of_their_mean_size": null}}}, {"quantity": "the reaction energy, in eV", "methods_and_checks": ["Plane-wave PAW DFT on slabs in the DFT code, with no zero-point terms. A learned potential proposed the structures, r²SCAN+rVV10 converged them, and any other method is a single point on those. Where 17 saddles from the same search were set against experiments, mostly for small molecules on silicon and metals, r²SCAN+rVV10's energy from the gas was off by 0.38 eV on average (70% of their mean size), and too low in 16. Against seven measured activation energies of eliminations from silanes, halodisilanes and germanes in the gas, r²SCAN+rVV10 with zero-point terms was off by 0.18 eV on average (8%), and missed our mark on the changes between like reactions (0.28 eV off, or about 100% of their mean size). On those molecules ωB97M-V (7%) and CCSD(T) (5%) met our marks. The highest step of one atom's removal didn't predict the measured activation energies of eight whole etches of Si and SiO₂, and missed our mark. Three of those, all by halogens or their atoms, had a stage for which no path to a stable product was found, and the other five were off by 0.8 eV on average (about 80%). RPBE has no dispersion term, so can put a state that dispersion binds, as it does a large adsorbed molecule, far too high. The methods' agreement is therefore also counted without it. A value “on a cluster” is a hybrid's on the slab, corrected to the named method on a cluster that is cut from it, and so isn't independent of that hybrid's."], "members": [{"member": "to *Si (a back bond)", "note": "Its own record lists a doubt.", "r²SCAN+rVV10": -0.87, "CCSD(T) on a cluster": -0.79, "HSE06-D3(BJ)": -0.64, "rev-vdW-DF2": -0.74, "RPBE": -0.33, "ωB97M-V": -0.89}, {"member": "to *SiH (a dimer bond)", "note": "Its own record lists a doubt.", "r²SCAN+rVV10": -1.59, "CCSD(T) on a cluster": -1.57, "HSE06-D3(BJ)": -1.38, "rev-vdW-DF2": -1.43, "RPBE": -0.97, "ωB97M-V": -1.64}], "agreement": {"margin": 0.03, "all methods but CCSD(T) on a cluster and RPBE": {"on_each_member's_sign": {"agree": 2, "disagree": 0}, "on_each_pair's_order": {"agree": 1, "disagree": 0}}, "all methods": {"on_each_member's_sign": {"agree": 2, "disagree": 0}, "on_each_pair's_order": {"agree": 1, "disagree": 0}}, "HSE06-D3(BJ) against r²SCAN+rVV10": {"on_each_member's_sign": {"agree": 2, "disagree": 0}, "on_each_pair's_order": {"agree": 1, "disagree": 0}, "mean_difference": 0.22, "mean_absolute_difference_as_percent_of_the_mean_size": 17.9, "mean_absolute_difference_in_changes_between_members_as_percent_of_their_mean_size": 2.8}, "rev-vdW-DF2 against r²SCAN+rVV10": {"on_each_member's_sign": {"agree": 2, "disagree": 0}, "on_each_pair's_order": {"agree": 1, "disagree": 0}, "mean_difference": 0.145, "mean_absolute_difference_as_percent_of_the_mean_size": 11.8, "mean_absolute_difference_in_changes_between_members_as_percent_of_their_mean_size": 4.2}, "ωB97M-V against r²SCAN+rVV10": {"on_each_member's_sign": {"agree": 2, "disagree": 0}, "on_each_pair's_order": {"agree": 1, "disagree": 0}, "mean_difference": -0.035, "mean_absolute_difference_as_percent_of_the_mean_size": 2.8, "mean_absolute_difference_in_changes_between_members_as_percent_of_their_mean_size": 4.2}, "CCSD(T) on a cluster against r²SCAN+rVV10": {"on_each_member's_sign": {"agree": 2, "disagree": 0}, "on_each_pair's_order": {"agree": 1, "disagree": 0}, "mean_difference": 0.05, "mean_absolute_difference_as_percent_of_the_mean_size": 4.1, "mean_absolute_difference_in_changes_between_members_as_percent_of_their_mean_size": 8.3}, "RPBE against r²SCAN+rVV10": {"on_each_member's_sign": {"agree": 2, "disagree": 0}, "on_each_pair's_order": {"agree": 1, "disagree": 0}, "mean_difference": 0.58, "mean_absolute_difference_as_percent_of_the_mean_size": 47.2, "mean_absolute_difference_in_changes_between_members_as_percent_of_their_mean_size": 11.1}}}]}